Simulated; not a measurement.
{"formula": "BaRuGa2Al", "space_group": "P4/mmm", "property": "Bader charges", "method": {"name": "r²SCAN, with Bader's analysis of the density", "program": "our DFT code", "known_error": "In our tests on over 100 crystals, our DFT code's and VASP's mean charges of an element differed by 0.01 e in the median, and by about 0.3 e at most, in perchlorates, where our DFT code's match a calculation with all the electrons."}, "notes": ["A Bader charge is not an oxidation state: in a salt it's usually smaller, and in an alloy it also counts how the atoms share the space.", "Our own script averages the atoms' charges, and gives any maximum of the density on a bond between two like atoms of a non-metal or metalloid to those atoms.", "Electrons between the atoms, as in an electride, count as an atom's unless the density has a maximum there."], "values": {"mean_charges_e": {"Ba": 1.07, "Ru": -2.17, "Ga": -0.04, "Al": 1.18}, "mean_basin_volumes_Å3": {"Ba": 27.2, "Ru": 28.5, "Ga": 21.2, "Al": 14.4}}, "structure": {"cell": {"a": 4.848, "c": 4.793}, "sites": [["Ba", "1a", 0, 0, 0], ["Ru", "1d", 0.5, 0.5, 0.5], ["Ga", "2e", 0, 0.5, 0.5], ["Al", "1c", 0.5, 0.5, 0]], "relaxed_in": "r²SCAN", "starting_structure": "a calculated one from the Alexandria database"}, "ground_state": {"method": "r²SCAN", "program": "our DFT code", "energy_above_hull_meV_per_atom": 124, "magnetic_order": "none"}, "run_times": {"this_property": ["Our DFT code, r²SCAN single point with Bader charges (5 atoms, 768 k-points): 13 s on 4 vCPUs (AMD EPYC)."]}}